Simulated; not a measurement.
{"formula": "Am5V2O12", "space_group": "C2/m", "property": "relaxed structure and formation energy", "method": {"name": "r²SCAN+U (U = 1 eV on V)", "program": "dft", "known_error": "On oxides and halides with a U in our tests, it missed measured formation enthalpies by 0.03 eV per atom and volumes by 1% on average."}, "notes": ["DFT took every step of the relaxation. No distortion of lower symmetry was looked for, except any that an order of spins or orbitals brings, so the crystal may be unstable against one.", "The values with spin–orbit coupling rest on a further run, with no atom moved and the spins started along c. All the others leave it out. With Pa to Cm we haven't tested the coupling's effect on the formation energy against measurement, and it can differ much between functionals and between programs.", "The hull is built from a list of measured and predicted phases of these elements, in the same method. Most of those were relaxed by a learned potential and then loosely by DFT, which in a few left the potential's cell as it was.", "The energies of the metals with a U, and of O₂, F₂ and Cl₂, each have a shift that is fitted to measured formation enthalpies.", "The density takes Am's mass number as 243.", "The states at the Fermi level are averaged over about 0.1 eV.", "A label such as Am1 counts that element's sites, in the structure's order.", "Our list of phases has no other structure of this formula, so none was compared.", "Nearly all the compounds of Am from which the hull is built are copies of like elements' compounds, so a missing competing phase is likelier than usual.", "A partly filled 5f shell has several states in r²SCAN, and a calculation can end in one that is up to 0.1 eV per atom above the lowest, with another gap and another ranking of the magnetic orders. In our tests against measurement, r²SCAN bound trivalent americium too weakly, by about 0.8 eV for each Am atom, and tetravalent by 0.4. So it can make americium divalent where it really isn't.", "The moments on americium are the spins alone, without the orbital moment. In trivalent americium, the usual kind, the orbital moment cancels the spin, so americium may really have no moment.", "Americium has no stable isotope, so this crystal is radioactive.", "r²SCAN puts the filled 5f levels of americium too high and the empty ones too low, which can close a gap, and then makes its magnetic order unreliable.", "r²SCAN+U can choose the wrong magnetic order, or give one to a crystal that really has none."], "caution": "Some of these results are doubtful; see the notes after them.", "values": {"formation_energy_eV_per_atom": -3.09, "energy_above_hull_meV_per_atom": 13, "band_gap_eV": 0.0, "states_at_fermi_level_per_eV_per_atom": 0.46, "unenhanced_sommerfeld_coefficient_mJ_per_K2_per_mol_of_atoms": 1.08, "density_g_per_cm3": 9.65, "volume_Å3_per_atom": 13.66, "magnetic_order": "ferrimagnetic", "kind_of_order_is_decided_in_this_method": false, "net_moment_μB_per_formula_unit": 29.0, "formation_energy_with_spin_orbit_eV_per_atom": -3.147, "band_gap_with_spin_orbit_eV": 0.0, "states_at_fermi_level_with_spin_orbit_per_eV_per_atom": 0.59, "dimensions_of_bonding": 3, "is_polar": false, "nearest_neighbours_Å": {"V–O": 1.88, "Am–O": 2.29}, "neighbours": {"Am1": "6 O (4 at 2.35 and 2 at 2.40 Å) [AmO₆ octahedron, angles 77 to 103°]", "Am2 and Am3": "7 O at 2.29 to 2.40 Å", "V": "6 O (2 at 1.88, 2 at 1.91 and 2 at 2.07 Å) [VO₆ octahedron, angles 81 to 95°]", "O1": "2 V at 1.91 Å (91° apart) and 1 Am at 2.40 Å", "O2": "2 V at 2.07 Å (99° apart) and 2 Am at 2.29 Å", "O3": "4 Am (2 at 2.35, 1 at 2.36 and 1 at 2.39 Å)", "O4": "1 V at 1.88 Å and 3 Am at 2.40 Å"}, "shortest_distances_of_other_pairs_Å": {"V–V": 2.73, "Am–V": 3.33, "Am–Am": 3.61}, "lowest_mixture_of_other_formulas": [{"formula": "Am7O12", "space_group": "R-3", "share_of_atoms": 0.429, "formation_energy_eV_per_atom": -3.3, "structure_is_by_analogy": true}, {"formula": "AmVO3", "space_group": "Pnma", "share_of_atoms": 0.301, "formation_energy_eV_per_atom": -2.972, "structure_is_by_analogy": true}, {"formula": "AmVO4", "space_group": "Fddd", "share_of_atoms": 0.271, "formation_energy_eV_per_atom": -2.939, "structure_is_by_analogy": true}], "energy_above_that_mixture_meV_per_atom": 13}, "structure": {"cell": {"a": 12.408, "b": 5.866, "c": 7.476, "beta": 107.4}, "sites": [["Am", "2a", 0, 0, 0], ["Am", "4i", 0.3136, 0, 0.1479], ["Am", "4i", 0.3127, 0, 0.6652], ["V", "4h", 0, 0.2326, 0.5], ["O", "4i", 0.0004, 0, 0.6796], ["O", "4i", 0.4993, 0, 0.6799], ["O", "8j", 0.1547, 0.2504, 0.0771], ["O", "8j", 0.1582, 0.2643, 0.579]], "relaxed_in": "r²SCAN+U (U = 1 eV on V)", "before_relaxation": {"source": "a guess, made by putting other elements into another crystal's structure, with its cell estimated from like compounds, by learned potentials and a fit to DFT's volumes", "space_group": "C2/m", "cell": {"a": 12.461, "b": 5.869, "c": 7.525, "beta": 107.5}, "sites": [["Am", "2a", 0, 0, 0], ["Am", "4i", 0.3068, 0, 0.1423], ["Am", "4i", 0.3089, 0, 0.6674], ["V", "4h", 0, 0.2398, 0.5], ["O", "4i", 0.0004, 0, 0.6778], ["O", "4i", 0.4996, 0, 0.6754], ["O", "8j", 0.1542, 0.2502, 0.0778], ["O", "8j", 0.1569, 0.2584, 0.5778]]}}, "notes_on_the_results": {"notes": ["Through its 6 O, Am1 shares edges with 2 Am, and corners with 8 Am (Am–O–Am 121°) and 4 V. Through its 7 O, Am2 shares edges with 7 Am and 2 V, and corners with 3 Am. Through its 7 O, Am3 shares edges with 6 Am and 2 V, and corners with 3 Am and 2 V. Through its 6 O, V shares edges with 4 Am and 2 V, and corners with 4 Am.", "The formation energy is relative to distorted double hcp Am (antiferromagnetic in r²SCAN, unlike the real metal), V's fitted energy and O₂'s fitted energy.", "The relaxed crystal is itself among the listed phases, one built by analogy with a form of Sm₅V₂O₁₂.", "The magnetic order is undecided, since the lowest states are too close to rank with confidence.", "Occupations of the d shells' natural orbitals, out of 1 for each spin, with U = 1 eV on V: V, majority 0.97, 0.36, 0.29, 0.24, 0.23 and minority 0.32, 0.28, 0.18, 0.17, 0.12.", "The electrons with a U may settle in several states, and this is the lowest that a search found in this cell.", "The crystal comes out as a metal with its U, which suits insulators: a U favours moments, and an order of charges or orbitals that would open a gap can be missed."]}, "run_times": {"relaxation_and_ground_state": ["r²SCAN+U single point, 4 runs (19 atoms, spin-polarised): from 1.8 min (30 k-points, light settings) to 7.6 min (36 k-points) on 4 vCPUs (Intel Xeon), summing to 14 min.", "r²SCAN+U single point, 42 runs (spin-polarised): from 17 s (19 atoms, 72 k-points, light settings) to 3.2 min (19 atoms, 384 k-points) on 16 vCPUs, summing to 39 min.", "r²SCAN+U single point (38 atoms, 192 k-points, spin-polarised): 4.4 min on 32 vCPUs (Intel Xeon).", "r²SCAN+U search for the lowest filling of the orbitals, 2 runs (19 atoms, 15 k-points, spin-polarised, light settings): 68 s to 4.1 min each on 4 vCPUs (Intel Xeon).", "r²SCAN+U relaxation, 3 runs (spin-polarised): from 6.3 min (19 atoms, 162 k-points, 9 steps) to 26 min (38 atoms, 100 k-points, 8 steps) on 16 vCPUs, summing to 39 min.", "r²SCAN+U single point with band energies, 2 runs (19 atoms, 384 k-points, spin-polarised): 5.9 min (bands at 58 k-points) and 7.1 min (bands at 283 k-points) on 16 vCPUs (Intel Xeon).", "r²SCAN+U single point with density of states (19 atoms, 75 k-points, 600-point k-mesh for the density of states, spin-polarised): 2.2 min on 16 vCPUs (Intel Xeon).", "r²SCAN+U+SOC single point with density of states (19 atoms, 75 k-points, 600-point k-mesh for the density of states): 23 min on 16 vCPUs (Intel Xeon).", "Together these used 35 vCPU-hours."]}}